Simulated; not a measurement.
{"material": "amorphous ZrO₂ on monolayer MoSe₂", "family": "amorphous insulators on monolayer channels", "design": {"channel": "MoSe2", "host": "Zr", "guest": null, "share": 0.3, "nitrogen": 0}, "what": "one periodic stack of amorphous ZrO₂ and monolayer MoSe₂, with two interfaces", "formula": "Mo12Zr39H8O82Se24", "method": "A stack is periodic, with one perfect trigonal prismatic sheet of 12 formula units between the two faces of a film of the insulator. The film was melted and quenched alone by the learned potential PET-MAD, with every mass set to 25 u, and four hydrogens on each face, which extra anions balance (two H₂O in an oxide). Restraints kept it within 21 Å, the anions apart, and each hydrogen on an anion near its face. That potential, with D3's dispersion, laid the sheet on the film and set the stack's height. Then r²SCAN+rVV10 relaxed its atoms for up to about eight steps at Γ, and r²SCAN at one other k-point lined up the sheet and the film's middle by the potentials at their atoms. The insulator's edges are medians over 6 cells of the glass alone, which PET-MAD quenched and r²SCAN relaxed. They are from PBE0 with 1/ε∞ of exact exchange, in one snapshot of PET-MAD's zero-point and 300 K vibrations. The sheet is cut from the 2H crystal, as r²SCAN+rVV10 relaxes that. Its edges are the free sheet's in HSE06, each moved as spin–orbit coupling moves r²SCAN's. The code is our DFT code, but for the crystal, the spin–orbit shifts and the glass's ε∞, which are VASP's.", "check_against_measurements": {"summary": "This method failed its check, against 20 barriers for holes by photoemission on MoS₂ and WS₂ of one or more layers. A change of insulator was 1.31 eV off (root mean square), where 0.5 was allowed and predicting no change gives 1.28. The values were 1.0 eV off, and the worst, one each of TiO₂ and ZnO, 2.5 eV. Three changes of channel on silica were 0.95 eV off, against 0.57. Six conduction edges by internal photoemission were from 0.4 eV too low to 1.4 eV too high. These figures are from before hydrogen was tethered to the anions in the melt. The channel's gap, which the barrier for electrons subtracts, is unchecked, as are the density, the permittivity and the bonds.", "properties": {}}, "caveats": ["The barriers rest on the dipoles of the film's faces, which the potential and the assumed amount of hydrogen set, and the standard errors leave that out. The potential feels no long-range field, and nothing keeps a film unpolarised. So a stack's barriers are for the film's middle, between faces whose own can differ by 2 eV. An insulator that is grown on a sheet may meet it quite differently, and its screening of the sheet's gap isn't included.", "A stack has a gap if r²SCAN gives it over 0.3 eV at its one k-point. The others are averaged in, and the mean is unsound if they are the majority.", "By our own rule, a cell is partly crystallised if its cations' strongest Bragg peak is over half a perfect crystal's. Glassy ones have 0.15 to 0.4 of it, and some lie between.", "The hybrid's gaps of these glasses can miss those of real films by about 2 eV either way. Silica's is 9.9 eV against a measured 8.9 (Afanas'ev and Stesmans, 2000).", "The quick quench leaves defects in some films, such as molecules of water, or silicon with under four anions."], "this_stack": {"electron_barrier_ev": 1.859, "hole_barrier_ev": 1.789, "r2scan_gap_at_one_k_point_ev": 1.974}, "mean_of_all_stacks": {"electron_barrier_ev": 1.47, "hole_barrier_ev": 2.178, "percent_with_a_gap": 100.0}, "partly_crystallised": false, "strongest_bragg_peak_of_the_cations": 0.328, "closest_pair_across_without_hydrogen": {"atoms": "Se–O", "angstrom": 2.9}, "hydrogens_on_no_anion": 0, "oxygens_with_two_or_more_hydrogens": 0, "quench_ps": 14.4, "structure_from_learned_potential": {"lattice_angstrom": [[11.46, 0.0, 0.0], [-5.73, 9.924, 0.0], [0.0, 0.0, 25.099]], "sites_fractional": [["Mo", 0.1796, 0.6546, 0.0715], ["Se", 0.8468, 0.3213, 0.0049], ["Se", 0.8455, 0.3203, 0.1372], ["Mo", 0.346, 0.9872, 0.0713], ["Se", 0.0136, 0.6552, 0.0054], ["Se", 0.0136, 0.6552, 0.1375], ["Mo", 0.1787, 0.1546, 0.0711], ["Se", 0.846, 0.8208, 0.0054], ["Se", 0.8455, 0.8207, 0.1377], ["Mo", 0.3463, 0.4887, 0.0711], ["Se", 0.0119, 0.1543, 0.0053], ["Se", 0.0124, 0.1546, 0.1371], ["Mo", 0.5138, 0.8207, 0.0711], ["Se", 0.1792, 0.4882, 0.0055], ["Se", 0.1794, 0.4877, 0.1372], ["Mo", 0.5112, 0.3191, 0.0709], ["Se", 0.1789, 0.9874, 0.0054], ["Se", 0.1796, 0.9888, 0.137], ["Mo", 0.6799, 0.6546, 0.0713], ["Se", 0.3454, 0.3214, 0.005], ["Se", 0.3456, 0.3218, 0.1365], ["Mo", 0.8459, 0.9872, 0.0713], ["Se", 0.5137, 0.6542, 0.005], ["Se", 0.5138, 0.6546, 0.1372], ["Mo", 0.68, 0.1544, 0.0707], ["Se", 0.3462, 0.8205, 0.0054], ["Se", 0.3482, 0.8215, 0.1369], ["Mo", 0.8482, 0.4876, 0.0711], ["Se", 0.512, 0.1533, 0.0048], ["Se", 0.5133, 0.1537, 0.1364], ["Mo", 0.0123, 0.8209, 0.0715], ["Se", 0.6796, 0.4862, 0.0062], ["Se", 0.6796, 0.4854, 0.1356], ["Mo", 0.0122, 0.3212, 0.0713], ["Se", 0.6799, 0.9873, 0.0051], ["Se", 0.6795, 0.9883, 0.1368], ["O", 0.5588, 0.702, 0.4699], ["O", 0.5051, 0.8947, 0.36], ["O", 0.5814, 0.0293, 0.2728], ["Zr", 0.6533, 0.8596, 0.5367], ["O", 0.6413, 0.5498, 0.2469], ["O", 0.4093, 0.2177, 0.3532], ["Zr", 0.0798, 0.4067, 0.5102], ["Zr", 0.1294, 0.6562, 0.4018], ["Zr", 0.4093, 0.5829, 0.7385], ["O", 0.5468, 0.7182, 0.6861], ["O", 0.984, 0.0246, 0.6999], ["Zr", 0.0279, 0.9884, 0.7765], ["O", 0.9129, 0.6123, 0.2711], ["O", 0.7921, 0.0759, 0.514], ["O", 0.0235, 0.285, 0.4422], ["Zr", 0.2749, 0.8233, 0.717], ["O", 0.7902, 0.2702, 0.743], ["Zr", 0.1238, 0.9943, 0.6621], ["Zr", 0.8251, 0.5425, 0.3445], ["Zr", 0.9064, 0.1588, 0.7262], ["O", 0.42, 0.4758, 0.2956], ["O", 0.2789, 0.585, 0.5091], ["O", 0.8278, 0.227, 0.3043], ["O", 0.9865, 0.7855, 0.6316], ["Zr", 0.4236, 0.5217, 0.5147], ["O", 0.4945, 0.4586, 0.4515], ["O", 0.4786, 0.092, 0.4457], ["O", 0.7357, 0.5676, 0.6553], ["O", 0.0923, 0.5405, 0.5722], ["O", 0.4691, 0.9196, 0.6765], ["Zr", 0.9736, 0.2989, 0.3664], ["O", 0.0541, 0.3291, 0.6969], ["O", 0.0357, 0.9174, 0.2883], ["O", 0.2958, 0.3696, 0.7514], ["O", 0.5406, 0.6444, 0.7963], ["O", 0.5184, 0.2804, 0.6403], ["O", 0.7622, 0.6964, 0.335], ["Zr", 0.8941, 0.0481, 0.4525], ["Zr", 0.4486, 0.7763, 0.4265], ["O", 0.6194, 0.4596, 0.3657], ["O", 0.085, 0.8403, 0.7288], ["O", 0.702, 0.3659, 0.2913], ["Zr", 0.0871, 0.7773, 0.2856], ["O", 0.1901, 0.7209, 0.6435], ["O", 0.8313, 0.3834, 0.6173], ["Zr", 0.6561, 0.636, 0.4144], ["Zr", 0.2942, 0.6791, 0.5853], ["Zr", 0.5943, 0.6741, 0.2889], ["O", 0.0617, 0.0129, 0.5862], ["O", 0.9322, 0.0929, 0.3577], ["O", 0.7997, 0.8652, 0.4091], ["O", 0.3128, 0.1646, 0.4708], ["Zr", 0.3159, 0.9663, 0.4962], ["O", 0.6747, 0.3341, 0.4529], ["O", 0.8598, 0.3282, 0.5121], ["O", 0.0575, 0.0822, 0.484], ["O", 0.1143, 0.8727, 0.5055], ["O", 0.6143, 0.1662, 0.5511], ["O", 0.647, 0.162, 0.659], ["O", 0.2156, 0.106, 0.7425], ["O", 0.8831, 0.6184, 0.5501], ["O", 0.3615, 0.8779, 0.5586], ["O", 0.8416, 0.0999, 0.648], ["O", 0.2213, 0.6959, 0.3203], ["O", 0.2976, 0.6729, 0.7426], ["O", 0.53, 0.4873, 0.5656], ["Zr", 0.8444, 0.4922, 0.4882], ["O", 0.9322, 0.8553, 0.8446], ["O", 0.1344, 0.3857, 0.3207], ["O", 0.8353, 0.8193, 0.7548], ["O", 0.4776, 0.4677, 0.6905], ["O", 0.5555, 0.9228, 0.4787], ["O", 0.7629, 0.5661, 0.7711], ["O", 0.4357, 0.7071, 0.2671], ["O", 0.7317, 0.8889, 0.2933], ["O", 0.2364, 0.2171, 0.6401], ["Zr", 0.4791, 0.2735, 0.426], ["O", 0.486, 0.6931, 0.5699], ["O", 0.7036, 0.6202, 0.8894], ["Zr", 0.2096, 0.1588, 0.5372], ["Zr", 0.4686, 0.0619, 0.6113], ["Zr", 0.9551, 0.8317, 0.5498], ["O", 0.9849, 0.1296, 0.793], ["Zr", 0.6657, 0.1501, 0.4747], ["Zr", 0.8802, 0.6921, 0.7127], ["Zr", 0.7249, 0.6838, 0.816], ["O", 0.6985, 0.0069, 0.7378], ["O", 0.0105, 0.281, 0.5767], ["Zr", 0.3027, 0.5542, 0.3253], ["Zr", 0.9843, 0.5936, 0.6201], ["O", 0.2715, 0.5875, 0.4014], ["Zr", 0.1566, 0.3415, 0.6342], ["O", 0.82, 0.8594, 0.5089], ["O", 0.6222, 0.9731, 0.5931], ["O", 0.4124, 0.2131, 0.2391], ["O", 0.8143, 0.6044, 0.431], ["O", 0.2697, 0.895, 0.2508], ["Zr", 0.5656, 0.0796, 0.737], ["Zr", 0.8931, 0.9058, 0.3352], ["O", 0.2394, 0.3503, 0.5342], ["Zr", 0.5838, 0.6002, 0.6306], ["Zr", 0.6996, 0.0329, 0.3314], ["Zr", 0.4988, 0.3471, 0.2958], ["Zr", 0.6992, 0.3652, 0.6782], ["Zr", 0.6612, 0.9133, 0.6631], ["O", 0.2872, 0.8121, 0.4383], ["O", 0.5461, 0.2516, 0.7392], ["Zr", 0.7962, 0.197, 0.5895], ["O", 0.519, 0.6667, 0.3652], ["O", 0.7598, 0.1286, 0.4062], ["O", 0.3157, 0.0223, 0.668], ["O", 0.2976, 0.5314, 0.6345], ["O", 0.336, 0.0878, 0.5619], ["Zr", 0.3842, 0.2608, 0.7037], ["Zr", 0.408, 0.866, 0.2834], ["O", 0.0368, 0.5524, 0.4679], ["O", 0.7275, 0.8088, 0.6106], ["O", 0.9316, 0.5492, 0.6967], ["O", 0.0255, 0.7336, 0.3635], ["O", 0.9449, 0.4644, 0.3701], ["O", 0.3973, 0.9581, 0.772], ["H", 0.7413, 0.3917, 0.2562], ["H", 0.7767, 0.2732, 0.2962], ["H", 0.7369, 0.5787, 0.2436], ["H", 0.3598, 0.116, 0.2395], ["H", 0.8303, 0.3438, 0.768], ["H", 0.71, 0.5856, 0.9233], ["H", 0.9544, 0.8571, 0.8816], ["H", 0.2132, 0.3146, 0.7707]]}, "structure_after_r2scan": {"lattice_angstrom": [[11.46, 0.0, 0.0], [-5.73, 9.924, 0.0], [0.0, 0.0, 25.099]], "sites_fractional": [["Mo", 0.2316, 0.6791, 0.083], ["Se", 0.898, 0.3442, 0.0152], ["Se", 0.8972, 0.3446, 0.1482], ["Mo", 0.3974, 0.0123, 0.0824], ["Se", 0.0666, 0.6794, 0.0157], ["Se", 0.0642, 0.6791, 0.1486], ["Mo", 0.2308, 0.1799, 0.0811], ["Se", 0.8975, 0.8451, 0.0152], ["Se", 0.8965, 0.8444, 0.148], ["Mo", 0.3982, 0.5132, 0.0817], ["Se", 0.0634, 0.1786, 0.0153], ["Se", 0.0643, 0.1781, 0.1483], ["Mo", 0.5652, 0.8458, 0.0824], ["Se", 0.2306, 0.5127, 0.0162], ["Se", 0.2307, 0.5106, 0.1485], ["Mo", 0.5631, 0.3439, 0.0809], ["Se", 0.231, 0.0121, 0.0155], ["Se", 0.2291, 0.0136, 0.1468], ["Mo", 0.7312, 0.6781, 0.0813], ["Se", 0.3974, 0.3467, 0.0148], ["Se", 0.3978, 0.3467, 0.147], ["Mo", 0.8975, 0.0118, 0.0817], ["Se", 0.5646, 0.6797, 0.0155], ["Se", 0.5662, 0.6792, 0.1482], ["Mo", 0.7305, 0.1784, 0.0816], ["Se", 0.3977, 0.845, 0.0166], ["Se", 0.3994, 0.8467, 0.1489], ["Mo", 0.9, 0.5115, 0.0812], ["Se", 0.563, 0.1767, 0.0153], ["Se", 0.5647, 0.1794, 0.1481], ["Mo", 0.0638, 0.8452, 0.0816], ["Se", 0.7322, 0.511, 0.0153], ["Se", 0.7328, 0.5094, 0.1455], ["Mo", 0.0638, 0.3445, 0.082], ["Se", 0.7305, 0.0114, 0.0157], ["Se", 0.7322, 0.0132, 0.1483], ["O", 0.5418, 0.6931, 0.4666], ["O", 0.4855, 0.8813, 0.3561], ["O", 0.5667, 0.0172, 0.2692], ["Zr", 0.6364, 0.854, 0.5325], ["O", 0.6221, 0.531, 0.2464], ["O", 0.3888, 0.2068, 0.3516], ["Zr", 0.0636, 0.401, 0.5055], ["Zr", 0.1123, 0.6469, 0.3971], ["Zr", 0.4025, 0.58, 0.7383], ["O", 0.5358, 0.7152, 0.6835], ["O", 0.9708, 0.0197, 0.6974], ["Zr", 0.0183, 0.9877, 0.7741], ["O", 0.8888, 0.5945, 0.2675], ["O", 0.776, 0.0702, 0.5101], ["O", 0.0076, 0.2801, 0.4378], ["Zr", 0.265, 0.8194, 0.7141], ["O", 0.7801, 0.2663, 0.7386], ["Zr", 0.1115, 0.9903, 0.6595], ["Zr", 0.8049, 0.5285, 0.3411], ["Zr", 0.8972, 0.157, 0.7227], ["O", 0.4013, 0.4635, 0.2922], ["O", 0.2648, 0.5784, 0.5041], ["O", 0.8092, 0.2123, 0.3005], ["O", 0.9737, 0.7814, 0.6299], ["Zr", 0.4089, 0.5139, 0.5127], ["O", 0.4779, 0.4496, 0.4496], ["O", 0.4625, 0.0848, 0.443], ["O", 0.7199, 0.5643, 0.6572], ["O", 0.0766, 0.5399, 0.5663], ["O", 0.4577, 0.9155, 0.6734], ["Zr", 0.956, 0.2887, 0.3619], ["O", 0.0499, 0.3249, 0.6942], ["O", 0.0141, 0.8986, 0.2829], ["O", 0.2958, 0.3674, 0.7553], ["O", 0.5363, 0.6447, 0.7951], ["O", 0.505, 0.2777, 0.6371], ["O", 0.7438, 0.6841, 0.3315], ["Zr", 0.8745, 0.038, 0.4477], ["Zr", 0.4298, 0.7647, 0.4233], ["O", 0.5997, 0.4475, 0.363], ["O", 0.0748, 0.8351, 0.7267], ["O", 0.6804, 0.3492, 0.2893], ["Zr", 0.0669, 0.7598, 0.2801], ["O", 0.1764, 0.7136, 0.6406], ["O", 0.8173, 0.3803, 0.6121], ["Zr", 0.6386, 0.6271, 0.4108], ["Zr", 0.2784, 0.6737, 0.5808], ["Zr", 0.5762, 0.6611, 0.2848], ["O", 0.0443, 0.0096, 0.5842], ["O", 0.913, 0.08, 0.3542], ["O", 0.7798, 0.8531, 0.4048], ["O", 0.2924, 0.1505, 0.466], ["Zr", 0.2966, 0.9584, 0.4921], ["O", 0.6593, 0.3267, 0.4495], ["O", 0.8446, 0.3219, 0.5081], ["O", 0.0396, 0.0781, 0.4789], ["O", 0.0964, 0.8742, 0.5056], ["O", 0.6, 0.1601, 0.5475], ["O", 0.6332, 0.1566, 0.6548], ["O", 0.2038, 0.1023, 0.7393], ["O", 0.8678, 0.6153, 0.5474], ["O", 0.3463, 0.8733, 0.555], ["O", 0.8298, 0.0976, 0.6443], ["O", 0.2011, 0.6829, 0.3147], ["O", 0.2902, 0.6697, 0.7395], ["O", 0.5236, 0.4881, 0.5624], ["Zr", 0.8268, 0.4854, 0.4859], ["O", 0.9281, 0.8615, 0.8436], ["O", 0.1162, 0.374, 0.3162], ["O", 0.8265, 0.8166, 0.7536], ["O", 0.4578, 0.4641, 0.6862], ["O", 0.5392, 0.9146, 0.4743], ["O", 0.7653, 0.571, 0.776], ["O", 0.4174, 0.6933, 0.2636], ["O", 0.7145, 0.8754, 0.2902], ["O", 0.2242, 0.211, 0.6385], ["Zr", 0.4623, 0.2658, 0.4234], ["O", 0.4716, 0.689, 0.5667], ["O", 0.7008, 0.6325, 0.8928], ["Zr", 0.1901, 0.1468, 0.5322], ["Zr", 0.4532, 0.056, 0.6071], ["Zr", 0.9322, 0.8258, 0.5498], ["O", 0.9748, 0.1287, 0.7899], ["Zr", 0.6502, 0.1433, 0.471], ["Zr", 0.8708, 0.6852, 0.7138], ["Zr", 0.7215, 0.689, 0.8175], ["O", 0.6882, 0.0039, 0.7337], ["O", 0.9961, 0.2788, 0.5727], ["Zr", 0.2841, 0.5424, 0.3206], ["Zr", 0.9715, 0.5911, 0.617], ["O", 0.2536, 0.5798, 0.3965], ["Zr", 0.1437, 0.3339, 0.629], ["O", 0.8039, 0.8558, 0.5047], ["O", 0.6086, 0.9675, 0.5896], ["O", 0.3887, 0.1889, 0.2403], ["O", 0.7969, 0.5951, 0.4277], ["O", 0.2542, 0.8904, 0.2506], ["Zr", 0.5554, 0.0768, 0.7335], ["Zr", 0.8771, 0.893, 0.3312], ["O", 0.2248, 0.3405, 0.5314], ["Zr", 0.5729, 0.5983, 0.628], ["Zr", 0.6821, 0.0187, 0.3283], ["Zr", 0.4785, 0.3334, 0.2934], ["Zr", 0.6863, 0.3591, 0.6734], ["Zr", 0.6494, 0.9096, 0.6595], ["O", 0.2681, 0.8031, 0.435], ["O", 0.5355, 0.2496, 0.7355], ["Zr", 0.7822, 0.1922, 0.5854], ["O", 0.501, 0.6543, 0.3615], ["O", 0.7429, 0.1193, 0.4026], ["O", 0.3019, 0.0139, 0.6647], ["O", 0.2809, 0.5233, 0.627], ["O", 0.3223, 0.0837, 0.5582], ["Zr", 0.3724, 0.2588, 0.7015], ["Zr", 0.3921, 0.8549, 0.2781], ["O", 0.0182, 0.5451, 0.4633], ["O", 0.7176, 0.8041, 0.6059], ["O", 0.9156, 0.5399, 0.6933], ["O", 0.0067, 0.721, 0.3583], ["O", 0.9267, 0.453, 0.3661], ["O", 0.3867, 0.9557, 0.7684], ["H", 0.7191, 0.3745, 0.2539], ["H", 0.7571, 0.2573, 0.2919], ["H", 0.7184, 0.5604, 0.2438], ["H", 0.3381, 0.0916, 0.2444], ["H", 0.8213, 0.3423, 0.7626], ["H", 0.7413, 0.6186, 0.9237], ["H", 0.9498, 0.8704, 0.8808], ["H", 0.2119, 0.3123, 0.7738]]}, "definitions": "The barrier for holes is the channel's valence edge less the insulator's, and that for electrons is the insulator's conduction edge less the channel's. By our own rule, the glass's valence edge passes over one filled level for every 20 anions, which in oxides usually puts it 0.2 to 0.7 eV under the highest, and with nitrogen can put it further. Its conduction edge passes over up to as many empty levels that are spread over fewer than ten atoms.", "run_times": ["r²SCAN and HSE06 on the channel in our DFT code, 2 runs (3 to 12 atoms): 10 to 58 s each on 16 vCPUs (AMD EPYC).", "melt, quench and vibrations of the glass with PET-MAD, 6 runs (99 atoms): 888 to 1,535 s each on 4 vCPUs (AMD EPYC, Intel Xeon).", "r²SCAN relaxation of the glass in our DFT code, 6 runs (99 atoms): 70 to 394 s each on 16 vCPUs (AMD EPYC, Intel Xeon).", "levels of the glass in our DFT code, once with HSE06 and twice with dielectric-dependent PBE0, 6 runs (99 atoms): 195 to 486 s each on 16 vCPUs (AMD EPYC, Intel Xeon).", "melt and quench of the film with PET-MAD, 16 runs (129 atoms): 1,413 to 2,103 s each on 4 vCPUs (AMD EPYC).", "relaxation of the sheet on the film with PET-MAD and D3, 16 runs (165 atoms): 474 to 759 s each on 4 vCPUs (AMD EPYC).", "r²SCAN+rVV10 relaxation of the stack in our DFT code, 16 runs (165 atoms): 70 to 221 s each on 16 vCPUs (AMD EPYC)."]}